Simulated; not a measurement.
{"formula": "K2Co(SO4)2·6H2O", "space_group": "P2_1/c", "property": "refractive index and optical absorption", "method": {"name": "r²SCAN+U by independent particles, moved to HSE06's gap, without excitons, local fields, phonons or spin–orbit coupling", "program": "dft", "known_error": "We have no test on magnets, and in our tests on 54 other crystals with direct gaps over 1.2 eV, it missed the refractive index measured below the gap by 3% on average."}, "notes": ["In a magnet one shift for all transitions is crude, and those within an ion's own shell, which colour many such crystals, are missing.", "The onsets share the error of HSE06's gap. In our tests on 44 magnetic insulators of 3d metals, HSE06 missed the measured gap, mostly an edge of absorption, by 0.7 eV on average, and was usually too wide.", "Coordinates of k are in the reciprocal axes of the conventional cell.", "The remaining notes are on the crystal's structure and ground state.", "In our tests on oxides, the gap in r²SCAN with a U missed measured ones by 0.5 eV on average, and was about as often too wide as too narrow.", "r²SCAN+U can choose the wrong magnetic order, or give one to a crystal that really has none."], "caution": "The crystal's structure or ground state is in some doubt; see the notes after the results.", "values": {"refractive_index_at_long_wavelengths": 1.51, "electronic_permittivity": 2.28, "refractive_index_at_589_nm": 1.52, "refractive_index_at_589_nm_by_polarisation": {"perpendicular to the bc plane": 1.51, "along b": 1.52, "along c": 1.53}, "birefringence_at_long_wavelengths": 0.013, "birefringence_at_589_nm": 0.013, "abbe_number": 80, "onset_of_direct_absorption_at_1_per_μm_eV": 6.16, "onset_above_band_gap_eV": 1.03, "onset_of_direct_absorption_at_10_per_μm_eV": 8.69, "direct_absorption_at_589_nm_per_μm": 0, "efficiency_of_an_ideal_solar_cell_0.5_μm_thick_by_direct_absorption_percent": 0.0}, "measured": ["Measured: refractive index 1.487 (monoclinic, at 589 nm, middle principal value).", "Measured: refractive index 1.4797 (monoclinic, single crystal, at 589 nm, least principal value).", "Measured: refractive index 1.4807 (monoclinic, single crystal, at 589 nm, least principal value).", "Measured: refractive index 1.4999 (monoclinic, single crystal, at 589 nm, greatest principal value).", "Measured: refractive index 1.4904 (monoclinic, single crystal, at 434 nm, least principal value).", "Measured: refractive index 1.5004 (at 589 nm, greatest principal value).", "Measured: size of the birefringence 0.0197 (monoclinic Tutton's salt, single crystal, at 589 nm)."], "structure": {"cell": {"a": 6.156, "b": 12.103, "c": 8.994, "beta": 104}, "sites": [["K", "4e", 0.3399, 0.1607, 0.6346], ["Co", "2a", 0, 0, 0], ["H", "4e", -0.0088, 0.1929, 0.8567], ["H", "4e", 0.078, 0.6021, 0.7702], ["H", "4e", 0.0907, 0.1217, 0.2566], ["H", "4e", 0.3201, 0.0833, 0.2254], ["H", "4e", 0.3358, 0.563, 0.3915], ["H", "4e", 0.3346, 0.646, 0.5265], ["S", "4e", 0.2793, 0.6327, 0.0858], ["O", "4e", 0.0283, 0.118, 0.8287], ["O", "4e", 0.0551, 0.6694, 0.102], ["O", "4e", 0.1697, 0.1101, 0.1756], ["O", "4e", 0.2584, 0.5747, 0.9388], ["O", "4e", 0.2971, 0.57, 0.4908], ["O", "4e", 0.3815, 0.5565, 0.2131], ["O", "4e", 0.4289, 0.7301, 0.094]], "relaxed_in": "r²SCAN+U (U = 2.3 eV on Co)", "starting_structure": "a measured one from the Crystallography Open Database"}, "ground_state": {"method": "r²SCAN+U", "program": "dft", "energy_above_hull_meV_per_atom": 0, "magnetic_order": "ferromagnetic", "kind_of_order_is_decided_in_this_method": false}, "notes_on_the_results": {"notes": ["Every transition is moved up by 1.10 eV, which makes the least direct gap 5.13 eV, as in HSE06. That is also its band gap.", "The transition across r²SCAN+U's least direct gap, at the zone-boundary point k = (0.5, 0, 0), is forbidden or nearly so: its Kane energy 2|p|²/m is under 0.01 eV. No transition at that point up to 3.0 eV higher has a mean Kane energy of 1 eV.", "Direct absorption that is under 1 per μm, but can still matter in a thick piece, begins at the least direct gap of 5.13 eV.", "Some polarisation reaches 1 per μm at 6.06 eV, and each has done so by 6.16 eV. But they don't all reach it at once until 7.36 eV.", "Up to 12 eV, the mean ε₂, smoothed, has a peak of 2.1 at 11.0 eV.", "The remaining notes are on the crystal's structure and ground state.", "The magnetic order is undecided, since the lowest states are too close to rank with confidence."]}, "run_times": {"this_property": ["HSE06 single point with band energies (62 atoms, 12 k-points, bands at 6 k-points, spin-polarised): 1.9 min on 32 vCPUs (AMD EPYC).", "r²SCAN+U single point with independent-particle optics, 2 runs (62 atoms, 60 k-points, spin-polarised): 3.7 min (1 k-point for the optics, 105 empty bands) and 46 min (164 empty bands) on 16 vCPUs (AMD EPYC).", "Together these used 14 vCPU-hours."]}}